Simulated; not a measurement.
{"formula": "ZnMoTeO6", "space_group": "P2_12_12", "property": "point defect", "of": {"defect": "Te vacancy"}, "method": {"name": "r²SCAN+rVV10 supercell at one k-point, searched from several starting structures in PBEsol, corrected for its size, and set against HSE06's band edges", "program": "VASP 6.6.1, with our DFT code for the band edges and the permittivity, and pydefect 0.10.1 for the correction", "known_error": "This sort of defect wasn't checked systematically, but donors' levels deeper than 0.1 eV were 0.4 eV from measured ones on average, and anion vacancies' 0.6 eV; formation energies were 0.5 eV off for Schottky and Frenkel pairs, nearly all in halides, and a like calculation of neutral oxygen vacancies was 0.8 eV off."}, "notes": ["Charges from +4 to −4 were calculated, in a supercell of 72 atoms whose images lie 10.3 Å apart. There, at one mean-value k-point, away from Γ, VASP relaxed 64 defect structures with PBEsol, and then, with r²SCAN+rVV10, the best at each charge that the defect held. A relaxation stops, often at its first step in the second functional, once it is predicted to gain under 4 meV more in the first or 8 meV in the second, and that gain is counted. One that runs out of steps may have up to 50 meV left. The size correction (after Kumagai and Oba) uses a static permittivity of 7 to 23 by axis.", "Each charge's spin was chosen at a k-point that splits degenerate levels, and in PBEsol unless another came close there, so a higher one may be the true one. Only the nearest neighbours are listed, so longer bonds may be left out.", "The remaining notes are on the crystal's structure and ground state.", "In a wide-gap oxide of Ti, V, Nb, Ta, Mo or W, the gap in r²SCAN+rVV10 is typically 0 to 15% below the measured edge of absorption, by our tests."], "caution": "Some of these results are doubtful; see the notes after them.", "values": {"stable_charges": null, "transition_levels": null, "formation_energy_with_fermi_level_at_valence_band_top_eV": null, "formation_energy_with_fermi_level_in_mid_gap_eV": null}, "structure": {"cell": {"a": 5.019, "b": 5.241, "c": 8.812}, "sites": [["Zn", "2a", 0, 0, 0.0237], ["Mo", "2b", 0, 0.5, 0.6892], ["Te", "2b", 0, 0.5, 0.2478], ["O", "4c", 0.1523, 0.2845, 0.5721], ["O", "4c", 0.2238, 0.6745, 0.1072], ["O", "4c", 0.2367, 0.1772, 0.2068]], "relaxed_in": "r²SCAN+rVV10", "starting_structure": "a measured one from the Crystallography Open Database"}, "ground_state": {"method": "r²SCAN+rVV10", "program": "our DFT code", "energy_above_hull_meV_per_atom": 13, "magnetic_order": "none"}, "notes_on_the_results": {"notes": ["The band edges are HSE06's, by our DFT code, 4.1 eV apart. Aligned by the mean electrostatic potential, HSE06's valence-band top lies 0.55 eV below r²SCAN+rVV10's, and its conduction-band bottom 0.33 eV above r²SCAN+rVV10's, whose gap is 3.25 eV with the supercell's settings. These values leave out spin–orbit coupling, which narrows the ground state's gap by 0.03 eV. Unless it is said below, a deep level stays put while those edges move, so its depth changes by that edge's shift.", "The defect's levels aren't settled, since at a charge of +4 the whole cell rearranged. Started from the same rearrangement, the perfect supercell gains nothing that matters in PBEsol, so the rearrangement is the defect's own, and reaches too far for this cell.", "The study goes on without counting those runs of the defect, so none of the numbers below is settled. As the Fermi level rises through the gap, the defect's charge goes from +4 to +3, then 0, then −1, then −2, then −3, then −4. (+4/+3) lies 0.13 eV above the valence-band top and 4.00 eV below the conduction-band bottom. (+3/0) lies 0.98 eV above the valence-band top and 3.15 eV below the conduction-band bottom. It takes more than one electron at once (negative U), and there the charge +2 lies 0.90 eV higher and +1 lies 0.12 eV higher. (0/−1) lies 1.80 eV above the valence-band top and 2.33 eV below the conduction-band bottom. (−1/−2) lies 1.95 eV above the valence-band top and 2.18 eV below the conduction-band bottom. (−2/−3) isn't settled: it comes out 2.00 eV above the valence-band top and 2.13 eV below the conduction-band bottom, but would move towards the trapped hole's level by as much as that one is too deep. The crossing (−2/−4) doesn't depend on that, and lies 2.17 eV above the valence-band top. (−3/−4) lies 2.33 eV above the valence-band top and 1.80 eV below the conduction-band bottom: its hole traps itself on a single O (one with 1 Mo and 2 Zn neighbours). That comes from the closed shell's own orbital, counted from the band edge, which avoids the self-interaction that spreads such a carrier. This level moves with that edge, so HSE06's shift is no part of its depth.", "At a charge of −4, its 4 nearest O (at first 1.91 to 2.10 Å away) move by 0.1 to 0.5 Å outwards. At a charge of −2, its 4 nearest O (at first 1.91 to 2.10 Å away) move by 0.1 to 0.5 Å outwards. At a charge of −1, with one unpaired electron and 94% of the atoms' spin on two O, its 4 nearest O (at first 1.91 to 2.10 Å away) move by up to 0.2 Å outwards and 0.1 Å inwards, and two O have formed a bond of 1.33 Å. At a charge of 0, with two unpaired electrons and 91% of the atoms' spin on two O, one O atom nearby moves 1.2 Å, and then has 1 O at 1.24 Å. At a charge of +3, with one unpaired electron and 69% of the atoms' spin on two O, one O atom nearby moves 1.9 Å, into the empty site, and then has 2 O at 1.36 to 1.39 Å, while 2 other O atoms move 1.0 to 1.9 Å. At a charge of −3 the defect has the trapped hole. 83% of its orbital is on one O. The O's 2 bonds to Zn, of 1.89 to 2.02 Å, lengthen by 0.03 Å, and its bond to Mo, of 2.01 Å, lengthens by 0.43 Å. The O moves 0.21 Å out of the plane of those three. Farther out, one O at 3.68 Å moves most, by 0.40 Å outwards.", "Formation energy, not settled: 4.87 eV with the Fermi level in mid-gap (2.24 eV at the valence-band top and −3.12 eV at the conduction-band bottom), under the conditions of growth that favour the defect most, with a chemical potential, counted from the element at 0 K, of −1.16 eV for Te, in equilibrium with O₂ gas at 1000 K and 1 bar and solid TeO₂ from the Materials Project. Under the conditions that favour it least, it costs 1.16 eV more. Where the energy is below zero, the defect would form until it had moved the Fermi level. These energies put the crystal 13 meV per atom above its competing phases of other formulas, which is within the functional's error, so it is taken as level with them, which narrows the chemical potentials' range or fixes them.", "At a charge of −1 the defect can capture an electron from the conduction-band bottom, which frees 2.18 eV. Its luminescence isn't settled, since its levels aren't, so these numbers are only for information. The atoms then rearrange, by 16.4 amu^½ Å in mass-weighted distance, and give 2.12 eV to phonons, so the emission peaks at 0.06 eV. Of that relaxation, 0.23 eV is the correction for the cell's size, mostly for the ions' polarisation beyond it. The motion and its forces are only those within the cell. An atom moves by 1.5 Å or more, so that distance is too long if a like site lies nearer. By the forces that set off that motion, the phonons' mean energy is 58 meV, and so the Huang–Rhys factor is 36. That makes the band 0.83 eV wide at half its height in the cold, and 0.92 eV at 300 K. The two states' parabolas cross 0.00 eV up, which is the classical barrier to capture without light. Any error in HSE06's gap passes into these energies.", "At a charge of +4, +2 and +1 at least one starting structure didn't settle, or rearranged the whole cell, and is left out. At a charge of −2 or above, the vacancy's holes can bond the anions around it in many ways. So further starting structures brought those anions together, or moved one towards the empty site. The most promising new structures, if any, were also relaxed in r²SCAN+rVV10, and count where it finds them clearly lower. A still lower one isn't ruled out. That near the valence-band top, and at so high a charge, (+4/+3) may not lie in the gap at all, given the error of the correction for the cell's size.", "These further numbers aren't settled. Another state at a charge of +4 isn't counted, since the whole cell rearranged. If it is counted, then by r²SCAN+rVV10's own states, at +4, +3, +2, +1, 0, −1, −2, −3 and −4, without the trapped one, (+4/0) lies 1.42 eV above the valence-band top."]}, "run_times": {"this_property": ["Our DFT code, r²SCAN single point, 2 runs (18 atoms): 11 s (48 k-points) and 30 s (150 k-points) on 4 vCPUs (Intel Xeon 6975P-C).", "Our DFT code, r²SCAN single point with band energies (18 atoms, 48 k-points, bands at 71 k-points): 10 s on 16 vCPUs (AMD EPYC).", "Our DFT code, r²SCAN single point with band energies, 3 runs (18 atoms): from 12 s (48 k-points, bands at 17 k-points) to 40 s (48 k-points, bands at 46 k-points) on 4 vCPUs (Intel Xeon), summing to 71 s.", "Our DFT code, HSE06 single point with band energies (18 atoms, 24 k-points, bands at 7 k-points): 1.7 min on 16 vCPUs (AMD EPYC).", "Our DFT code, r²SCAN DFPT Γ-point phonons, permittivity and Born charges with their ground state (18 atoms, 48 k-points, further k-points of its own for the field's response): 4.5 min on 4 vCPUs (Intel Xeon Platinum 8488C).", "pydefect, finite-size charge corrections, 78 runs: 2 to 5 s each on 4 vCPUs, summing to 3.3 min.", "Its runs, timed or not, include those on the perfect crystal, and any on an element, but not those behind its hull of competing phases."]}}